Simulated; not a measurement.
{"formula": "PtGeAs", "space_group": "Pbca", "property": "electric field gradients and quadrupole couplings", "method": {"name": "r²SCAN", "program": "dft", "known_error": "In our tests on 74 crystals, 83 quadrupole couplings of various elements lay typically 10% from the measured ones, and within 25% four times in five, though small ones can be far off."}, "notes": ["The gradients are for atoms at rest. Vzz is the tensor's principal value of largest size. A coupling is the size of eQVzz/h, for the isotope's tabulated quadrupole moment Q (Stone, IAEA, INDC(NDS)-0833, 2021).", "Spin–orbit coupling is left out, which can move the gradients at and beside Pt. In our tests it moved some heavy elements' by next to nothing, and Bi's in Bi₂Se₃ by over half."], "caution": "Some of these results are doubtful; see the notes after them.", "values": {"sites": {"Pt": {"Vzz_1e21_V_per_m2": null}, "Ge": {"Vzz_1e21_V_per_m2": 14.7, "asymmetry": 0.84, "isotope": "73Ge", "quadrupole_coupling_size_MHz": 69.7, "highest_NQR_line_MHz": 10.9}, "As": {"Vzz_1e21_V_per_m2": 5.48, "asymmetry": 0.9, "Vzz_axis": "at 80° to its shortest bond (to Ge)", "isotope": "75As", "quadrupole_coupling_size_MHz": 41.2, "highest_NQR_line_MHz": 23.2}}}, "structure": {"cell": {"a": 6.209, "b": 6.229, "c": 11.161}, "sites": [["Pt", "8c", 0.004, 0.1143, 0.1171], ["Ge", "8c", 0.137, 0.2464, 0.4207], ["As", "8c", 0.1187, 0.0041, 0.6734]], "relaxed_in": "r²SCAN", "starting_structure": "a guess, made by putting other elements into another crystal's structure, and relaxing or resizing it with learned potentials"}, "ground_state": {"method": "r²SCAN", "program": "dft", "energy_above_hull_meV_per_atom": 0, "magnetic_order": "none"}, "notes_on_the_results": {"notes": ["In 10²¹ V/m², Vzz comes out as +13.9 (asymmetry 0.28) at Pt. That isn't given as a value, since it's what is left of large parts that cancel, on which our codes have disagreed.", "By Löwdin's projections, As's p orbital along the axis of Vzz holds 1.14 electrons, and the two across it 1.17 each on average. These counts move charge from anions to cations, so they compare only between sites with like neighbours, and to about 0.03 electron. In our tests an imbalance of under 0.2 electron followed the gradient poorly.", "Where the asymmetry is near 1, Vzz's sign and axis say little.", "The remaining notes are on the crystal's structure and ground state.", "The ground state's band edges weren't searched for again with spin–orbit coupling, so its gap with that may be too wide.", "In r²SCAN, a gap as narrow as this crystal's is often half the real one, or less."]}, "run_times": {"this_property": ["r²SCAN single point with electric field gradients (24 atoms, 90 k-points): 11 s on 16 vCPUs (AMD EPYC).", "r²SCAN single point (24 atoms, 90 k-points): 16 s on 16 vCPUs (AMD EPYC).", "Together these used 7.2 vCPU-minutes."]}}